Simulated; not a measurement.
{"formula": "Y2AgAuS4", "space_group": "P-6m2", "property": "dielectric response", "method": {"name": "r²SCAN perturbation theory for the field, and r²SCAN+rVV10 finite displacements for the vibrations, at 0 K", "program": "dft", "known_error": "In our tests against measurements, in r²SCAN, electronic permittivities over 5, in transition metals' compounds, were typically 16% too high (12 crystals), and static ones under 20 in those compounds were 13% off (10, mostly measured at room temperature)."}, "notes": ["The indices and the reflectance, at normal incidence, hold well below the gap and above the vibrations, and the polarisability is by Clausius and Mossotti's relation. A single permittivity is a mean over directions, and the single index and the reflectance follow from the mean electronic permittivity. The principal indices are listed lowest first, and the birefringence is their spread.", "Tensors have x along a and y in the plane of a and b, and a Born tensor is that of the atom at its site's listed position, with a row for each direction of the field. An element's sites are numbered in the structure's order.", "The listed frequencies are harmonic, at Γ and transverse, with each degenerate set given once, and a negative one is imaginary. Stability away from Γ wasn't calculated.", "The static permittivity is for a cell that keeps its shape, so it leaves out any part from a piezoelectric strain.", "The values leave out spin–orbit coupling.", "The remaining notes are on the crystal's structure and ground state.", "r²SCAN+rVV10 puts Cu's and Ag's filled d levels too high, so such a compound's gap is typically 0.6 to 1.1 eV too narrow, and can close.", "With spin–orbit coupling a gap in r²SCAN+rVV10 is usually too narrow, so it needn't be nearer the real one than the gap without."], "caution": "Some of these results are doubtful; see the notes after them.", "structure": {"cell": {"a": 4.046, "c": 14.884}, "sites": [["Ag", "1a", 0, 0, 0], ["Y", "2h", "1/3", "2/3", 0.2523], ["Au", "1f", "2/3", "1/3", 0.5], ["S", "2g", 0, 0, 0.157], ["S", "2i", "2/3", "1/3", 0.3469]], "relaxed_in": "r²SCAN+rVV10", "starting_structure": "a calculated one from the Open Quantum Materials Database"}, "values": {"static_permittivity": 9.34, "electronic_permittivity": 5.42, "ionic_permittivity": 3.92, "refractive_index": 2.33, "principal_refractive_indices": [2.222, 2.222, 2.527], "birefringence": 0.304, "reflectance_below_the_gap": 0.159, "electronic_polarisability_Å3_per_formula_unit": 30.0, "static_permittivity_tensor": [[9.98, 0, 0], [0, 9.98, 0], [0, 0, 8.06]], "electronic_permittivity_tensor": [[4.94, 0, 0], [0, 4.94, 0], [0, 0, 6.38]], "born_charges_e": [{"site": "Ag", "mean": 0.57, "tensor": [[0.29, 0, 0], [0, 0.29, 0], [0, 0, 1.13]]}, {"site": "Y", "mean": 3.77, "tensor": [[4.18, 0, 0], [0, 4.18, 0], [0, 0, 2.93]]}, {"site": "Au", "mean": 0.15, "tensor": [[-0.11, 0, 0], [0, -0.11, 0], [0, 0, 0.66]]}, {"site": "S1", "mean": -2.17, "tensor": [[-2.24, 0, 0], [0, -2.24, 0], [0, 0, -2.04]]}, {"site": "S2", "mean": -1.95, "tensor": [[-2.03, 0, 0], [0, -2.03, 0], [0, 0, -1.79]]}], "infrared_active_frequencies_cm-1": [44, 59, 115, 183, 208, 220, 366, 398], "permittivity_that_each_adds": [0.03, 0.16, 0.01, 0.22, 0.79, 2.38, 0.32, 0.01], "other_optical_frequencies_cm-1": [-14, 148, 201, 210, 370, 409], "highest_polar_longitudinal_frequency_cm-1": 403}, "ground_state": {"method": "r²SCAN+rVV10", "program": "dft", "energy_above_hull_meV_per_atom": 85, "magnetic_order": "none"}, "notes_on_the_results": {"notes": ["Of the 3.92 that the ions add to the mean permittivity, 2.38 comes from the vibration at 220 cm⁻¹ (kinetic energy 71% S and 29% Y), 0.79 from that at 208 cm⁻¹ (92% S) and 0.32 from that at 366 cm⁻¹ (77% S and 14% Ag).", "The lowest optical vibration's kinetic energy is 58% Y and 42% S, and the highest one's 96% S.", "The lowest frequency is too near zero to tell whether the crystal would distort, since for such a vibration a real one under 20 cm⁻¹ can't be told from an imaginary one.", "By site, the lowest vibration's kinetic energy is 58% Y, 21% S2 and 21% S1."]}, "run_times": {"this_property": ["r²SCAN+rVV10 finite-difference Γ-point phonons with their ground state (8 atoms, 98 k-points): 25 s on 16 vCPUs (AMD EPYC).", "r²SCAN DFPT permittivity and Born charges with their ground state (8 atoms, 98 k-points, further k-points of its own for the field's response): 21 s on 16 vCPUs (AMD EPYC).", "Together these used 12 vCPU-minutes."]}}